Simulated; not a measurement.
{"formula": "Ba2AlPuS5", "space_group": "Cmc2_1", "property": "band gap", "method": {"name": "HSE06, without phonons or spin–orbit coupling", "program": "dft", "known_error": "We have no test on such magnets, and in our tests on four magnetic dioxides of actinides HSE06 missed the measured gap by 0.3 eV on average."}, "notes": ["The least direct gap is taken within one spin.", "Spin–orbit coupling, which is left out, splits a partly filled f shell, and may change this gap markedly.", "Coordinates of k are in the reciprocal axes of the conventional cell.", "The remaining notes are on the crystal's structure and ground state.", "A partly filled 5f shell has several states in r²SCAN, and a calculation can end in one that is up to 0.1 eV per atom above the lowest, with another gap and another ranking of the magnetic orders.", "r²SCAN puts the filled 5f levels of plutonium too high and the empty ones too low, so the real gap may be much wider than r²SCAN's.", "r²SCAN+rVV10 can choose the wrong magnetic order, or give one to a crystal that really has none."], "caution": "The crystal's structure or ground state is in some doubt; see the notes after the results.", "structure": {"cell": {"a": 4.093, "b": 17.953, "c": 12.956}, "sites": [["Ba", "4a", 0, 0.1158, 0], ["Ba", "4a", 0, 0.1295, 0.3537], ["Al", "4a", 0, 0.4456, 0.2605], ["Pu", "4a", 0, 0.201, 0.656], ["S", "4a", 0, 0.0377, 0.6703], ["S", "4a", 0, 0.2956, 0.0144], ["S", "4a", 0, 0.3222, 0.3061], ["S", "4a", 0, 0.3496, 0.6742], ["S", "4a", 0, 0.496, 0.9094]], "relaxed_in": "r²SCAN+rVV10", "starting_structure": "a calculated one from the Alexandria database"}, "values": {"band_gap_eV": 1.91, "gap_type": "indirect, but nearly direct", "valence_top_at": "Γ", "conduction_bottom_at": "zone-boundary point k = (0, 1, 0)", "least_direct_gap_eV": 1.93, "least_direct_gap_at": "zone-boundary point k = (0, 1, 0)", "band_gap_with_spin_orbit_eV": null}, "ground_state": {"method": "r²SCAN+rVV10", "program": "dft", "energy_above_hull_meV_per_atom": 34, "band_gap_eV": 0.77, "band_gap_with_spin_orbit_eV": 0.65, "magnetic_order": "ferromagnetic", "kind_of_order_is_decided_in_this_method": false}, "notes_on_the_results": {"notes": ["Both edges belong to the majority spin.", "HSE06 with spin–orbit coupling isn't set up here for magnets. The change that the coupling makes in r²SCAN+rVV10 would leave a gap of 1.79 eV, but what it does to this partly filled shell there needn't hold in HSE06.", "The remaining notes are on the crystal's structure and ground state.", "The ground state's moments on plutonium are the spins alone, without the orbital moments that spin–orbit coupling brings. The real moments on plutonium, and their order, may be quite different, or they may vanish.", "The magnetic order is undecided, since the lowest states are too close to rank with confidence."]}, "run_times": {"this_property": ["HSE06 single point with band energies, 2 runs (18 atoms, 20 k-points, bands at 7 k-points, spin-polarised): 15 to 33 min each on 16 vCPUs (Intel Xeon).", "PBEsol+U single point, 2 runs (18 atoms, 10 k-points, spin-polarised): 35 to 65 s each on 4 vCPUs (Intel Xeon).", "PBEsol+U search for the lowest filling of the orbitals (18 atoms, 10 k-points, spin-polarised, light settings): 2.9 min on 4 vCPUs (Intel Xeon).", "Together these used 13 vCPU-hours."]}}